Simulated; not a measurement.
{"formula": "Fe3O4", "space_group": "Imma", "property": "relaxed structure and ground state", "method": {"name": "PBE+U (U = 3.5 eV on Fe)", "program": "dft", "in_general": "The crystal is relaxed with density functional theory in a plane-wave PAW code, using PBE+U, with spin. That is PBE, a GGA functional, with Dudarev's U of 2.4 eV on V, 2.8 eV on Cr, 3.9 eV on Mn, 3.5 eV on Fe, 3.32 eV on Co, 6.2 eV on Ni, 4.38 eV on Mo and 6.2 eV on W. DFT starts from a learned potential's guess (PET-MAD or PET-OMat) where that lies near the starting structure, and from the starting structure too where the guess goes far. A few collinear magnetic orders are tried wherever a moment survives, and the relaxation keeps the starting symmetry unless such an order, or an order of the orbitals, lowers it. All this is at 0 K, for perfectly ordered crystals, without zero-point energy, spin–orbit coupling or long-range dispersion forces. Each U acts on the metal's d orbitals, made orthogonal to its neighbours' orbitals. The values are those that Wang et al. use (2021, Sci. Rep. 11, 15496), but we refitted V's, Cr's and Fe's to measured enthalpies, since theirs act on other orbitals and are too strong on these. With a U the d electrons can settle in several states. So where a magnetic ion's electrons have a choice of orbitals, or a magnet has little or no gap, the DFT code searches for the lowest state within the cell. Where its orbitals have less symmetry than the crystal, the atoms are free to follow.", "caveats": ["The reference energies of O₂, F₂, Cl₂ and each metal with a U, and most values of U, were fitted to measured formation enthalpies, which may have included this crystal's."]}, "caution": "Some of these results are doubtful; see the notes after them.", "values": {"volume_Å3_per_atom": 11.07, "density_g_per_cm3": 4.96, "formation_energy_eV_per_atom": -1.645, "band_gap_eV": 0.57, "least_direct_gap_eV": 0.68, "magnetic_order": "ferrimagnetic", "net_spin_moment_μB_per_formula_unit": 4.0, "largest_atomic_spin_moment_μB": 3.87}, "structure": {"cell": {"a": 5.974, "b": 6.04, "c": 8.592}, "sites": [["Fe", "4a", 0, 0, 0], ["Fe", "4c", 0.25, 0.25, 0.25], ["Fe", "4e", 0, 0.25, 0.6313], ["O", "8h", 0, 0.0041, 0.2383], ["O", "8i", 0.2362, 0.25, 0.9979]], "relaxed_in": "PBE+U (U = 3.5 eV on Fe)", "starting_structure": "a measured one from the Crystallography Open Database", "before_relaxation": {"space_group": "Fd-3m", "origin_choice": 2, "cell": {"a": 8.395}, "sites": [["Fe", "8a", 0.125, 0.125, 0.125], ["Fe", "16d", 0.5, 0.5, 0.5], ["O", "32e", 0.2546, 0.2546, 0.2546]]}}, "measured": ["Measured at 293 K, in space group Fd-3m: a = 8.395 Å (Gatta et al., Physics and Chemistry of Minerals, 2007; COD 9010939). The relaxed volume is 4.8% larger. The relaxed crystal is less symmetric than the measured one: its cell's shape differs by strains of up to 0.9%, and its atoms are displaced by up to 0.07 Å."], "notes_on_the_results": {"notes": ["Relaxed Fe₃O₄: space group Imma, 14 atoms in the primitive cell, 11.07 Å³ per atom, 4.96 g/cm³", "The crystal began in space group Fd-3m with 14 atoms in the primitive cell, and lost some of that symmetry.", "Neighbours: Fe1 has 6 O (2 at 2.05 and 4 at 2.07 Å) [FeO₆ octahedron, angles 86 to 94°]. Fe2 has 6 O (4 at 2.11 and 2 at 2.17 Å) [FeO₆ octahedron, angles 86 to 94°]. Fe3 has 4 O (2 at 1.90 and 2 at 1.93 Å) [FeO₄ tetrahedron]. O1 has 4 Fe (1 at 1.90, 1 at 2.05 and 2 at 2.11 Å). O2 has 4 Fe (1 at 1.93, 2 at 2.07 and 1 at 2.17 Å). The shortest Fe–Fe distance is 2.99 Å.", "Formation energy: −1.645 eV per atom, from Fe's fitted energy and O₂'s fitted energy.", "Magnetism: ferrimagnetic, with a net moment of 4.00 μB per formula unit (μ₀M = 0.601 T). Spins are parallel out to 3.02 Å, and opposed in all of the Fe1–Fe3 pairs at 3.51 Å and in all of the Fe2–Fe3 pairs at 3.52 Å. The moments within atomic spheres, whose radii are about 0.4 of each atom's shortest bond and so grow with it, are Fe3 −3.61, Fe1 3.87, Fe2 3.37, O2 0.09 μB.", "This is the lowest state found from 19 collinear starts. On the structure relaxed from parallel spins, rougher runs with fewer k-points give the states these energies in meV per Fe, by the share of pairs that are opposed: this order (none of Fe2–Fe2 at 3.02 Å, none of Fe1–Fe2 at 3.04 Å, all of Fe1–Fe3 at 3.54 Å and all of Fe2–Fe3 at 3.62 Å), −232; all of Fe2–Fe2 at 3.02 Å, half of Fe1–Fe2 at 3.04 Å, all of Fe1–Fe3 at 3.54 Å and half of Fe2–Fe3 at 3.62 Å, −193; none of Fe2–Fe2 at 3.02 Å, half of Fe1–Fe2 at 3.04 Å, half of Fe1–Fe3 at 3.54 Å and all of Fe2–Fe3 at 3.62 Å, −167; parallel, 0. With each relaxed and with the full k-points, this state lies 242 meV per Fe below parallel spins. The list leaves out further states, from −153 up.", "Occupations of the d shells' natural orbitals, out of 1 for each spin, with U = 3.5 eV on Fe: Fe3, majority 1.00 × 2, 0.99 × 3 and minority 0.24, 0.23, 0.22, 0.16, 0.15; Fe1, majority 1.00 × 3, 0.99 × 2 and minority 0.30 × 2, 0.11, 0.10, 0.08; Fe2, majority 1.00 × 2, 0.99, 0.98 × 2 and minority 0.96, 0.15, 0.12, 0.04 × 2.", "These electrons may settle in several states, and this is the lowest that a search found in this cell. Their orbitals have less symmetry than the starting structure, and the atoms were free to follow. A run that starts from free atoms' orbitals, with high parallel spins, ends instead in a metal. That lies 5 meV per atom above the lowest state that a search of the orbitals finds, with both on a starting guess that a learned potential had relaxed and DFT hadn't.", "Band gap (PBE+U): 0.57 eV, indirect, from the zone-boundary point k = (0, 0, 1) to Γ. Both edges belong to the minority spin. The least direct gap within one spin is 0.68 eV, at the zone-boundary point k = (0, 0, 1). Here k is in the reciprocal axes of the conventional cell."]}, "run_times": {"this_calculation": ["PBE+U single point, 28 runs: from 6 s (14 atoms, 4×4×4 k-mesh, spin-polarised) to 2.5 min (28 atoms, 36 k-points, spin-polarised, light settings) on 4 vCPUs, summing to 19 min.", "PBE+U search for the lowest filling of the orbitals, 3 runs (14 atoms, 16 k-points, spin-polarised, light settings): 8 s to 3.6 min each on 4 vCPUs, summing to 4.6 min.", "PBE+U relaxation, 6 runs (14 atoms, spin-polarised): from 21 s (6×6×6 k-mesh, 2 steps) to 1.8 min (5×5×5 k-mesh, 12 steps) on 16 vCPUs, summing to 5.0 min.", "PBE+U single point with band energies (14 atoms, 245 k-points, bands at 155 k-points, spin-polarised): 23 s on 16 vCPUs (Intel Xeon).", "PBE+U single point with band energies (14 atoms, 245 k-points, bands at 16 k-points, spin-polarised): 26 s on 4 vCPUs (AMD EPYC).", "Together these used 3.0 vCPU-hours."]}}